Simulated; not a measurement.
{"formula": "Mg4In2Ga", "space_group": "Immm", "property": "Bader charges", "method": {"name": "r²SCAN, with Bader's analysis of the density", "program": "our DFT code", "known_error": "In our tests on over 100 crystals, our DFT code's and VASP's mean charges of an element differed by 0.01 e in the median, and by about 0.3 e at most, in perchlorates, where our DFT code's match a calculation with all the electrons."}, "notes": ["Sites are numbered by element in the order of the structure's list, and are given only where an element's atoms differ by 0.05 e or more.", "A Bader charge is not an oxidation state: in a salt it's usually smaller, and in an alloy it also counts how the atoms share the space.", "Our own script averages the atoms' charges, and gives any maximum of the density on a bond between two like atoms of a non-metal or metalloid to those atoms.", "Electrons between the atoms, as in an electride, count as an atom's unless the density has a maximum there."], "values": {"mean_charges_e": {"Mg": 1.39, "In": -1.36, "Ga": -2.82}, "charges_of_unlike_sites_e": {"Mg1": 1.43, "Mg2": 1.34}, "mean_basin_volumes_Å3": {"Mg": 8.9, "In": 37.0, "Ga": 47.4}}, "structure": {"cell": {"a": 3.571, "b": 5.028, "c": 17.472}, "sites": [["Mg", "4i", 0, 0, 0.1252], ["Mg", "4i", 0, 0, 0.4149], ["In", "4j", 0.5, 0, 0.2714], ["Ga", "2b", 0, 0.5, 0.5]], "relaxed_in": "r²SCAN", "starting_structure": "a calculated one from the Alexandria database"}, "ground_state": {"method": "r²SCAN", "program": "our DFT code", "energy_above_hull_meV_per_atom": 81, "magnetic_order": "none"}, "run_times": {"this_property": ["Our DFT code, r²SCAN single point with Bader charges (7 atoms, 560 k-points): 36 s on 4 vCPUs (Intel Xeon)."]}}